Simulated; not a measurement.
{"formula": "Mn2RhAuN", "space_group": "P4/mmm", "property": "plasma frequency and Fermi velocity", "method": {"name": "r²SCAN", "program": "The DFT code and BoltzTraP2 26.3.1", "known_error": "In our tests on 28 metals, its plasma frequencies missed the measured ones by 13% in the median and were mostly too high, most of all in the magnets Fe and FeSn, at 1.7 and 2.6 times the measured."}, "notes": ["BoltzTraP2 interpolated the bands from 164 irreducible k-points. The sums over the Fermi surface are at 300 K, without spin–orbit coupling. The plasma frequency is Drude's, unscreened. All electrons are taken to have one mean free path λ, which isn't calculated. Correlations that make electrons heavier are left out.", "These are the figures of the magnetic order that is given, and can change much with that order.", "The remaining notes are on the crystal's structure and ground state.", "r²SCAN can give a metal moments that are too large, or that the real one lacks, and can choose the wrong order.", "r²SCAN's large moments on Mn made several metals' volumes over 5% too large in our tests."], "values": {"plasma_frequency_eV": 3.43, "rms_fermi_velocity_1e5_m_per_s": 3.78, "resistivity_times_mean_free_path_1e-16_ohm_m2": 17.9, "lowest_plasma_frequency_eV": 2.78, "highest_plasma_frequency_eV": 4.46, "resistivity_times_mean_free_path_along_best_axis_1e-16_ohm_m2": 12.0, "resistivity_times_mean_free_path_along_worst_axis_1e-16_ohm_m2": 23.6}, "structure": {"cell": {"a": 3.987, "c": 4.107}, "sites": [["Mn", "2e", 0, 0.5, 0.5], ["Rh", "1a", 0, 0, 0], ["Au", "1c", 0.5, 0.5, 0], ["N", "1b", 0, 0, 0.5]], "relaxed_in": "r²SCAN", "starting_structure": "a calculated one from the Alexandria database"}, "ground_state": {"method": "r²SCAN", "program": "dft", "energy_above_hull_meV_per_atom": 1, "magnetic_order": "antiferromagnetic"}, "notes_on_the_results": {"notes": ["The plasma frequency is 2.78 eV in the ab plane and 4.46 along c, with a root mean square of 3.43. On their own k-mesh, these sums have 0.41 states per eV and atom at the Fermi level.", "The resistivity times λ is 23.6 × 10⁻¹⁶ Ω m² in the ab plane and 12.0 along c, with a harmonic mean of 17.9."]}, "run_times": {"this_property": ["r²SCAN single point with band energies, 3 runs (10 atoms, 648 k-points, spin-polarised): from 19 s (bands at 65 k-points) to 42 s (bands at 320 k-points) on 16 vCPUs (Intel Xeon), summing to 82 s.", "BoltzTraP2, band interpolation and Boltzmann transport, 2 runs (10 atoms, 12 bands): 7 s (65 irreducible k-points) and 9 s (164 irreducible k-points) on 4 vCPUs (Intel Xeon).", "Together these used 23 vCPU-minutes."]}}